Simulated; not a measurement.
{"formula": "CuGa4AlTe8", "space_group": "P-42m", "property": "surface energy and band edges", "of": {"face": "(1 0 1)", "termination": "2 Te, with 2 Ga at 0.68 Å beneath it as cut"}, "method": {"name": "r²SCAN+rVV10 on a slab, with HSE06 for the band edges that are marked so", "program": "dft", "known_error": "In our tests on ten faces, ionisation energies were on average 0.4 eV off in HSE06 and 0.8 in r²SCAN, and up to 1.1 and 1.7 too low (MgO), and seven faces' affinities 0.3 and 0.4 eV off on average, and up to 0.9 and 1.2; the surface energy is untested."}, "notes": ["The cut breaks 5.1 Ga–Te (2.61 to 2.68 Å) bonds per nm², for the two new faces together.", "The slab is bare and stoichiometric. A learned potential (PET-OMat) chose its cut and starting positions, from which r²SCAN+rVV10 relaxed it, with its middle held. A reconstruction may have been missed.", "The remaining notes are on the crystal's structure and ground state.", "The ground state's two gaps alone don't show whether spin–orbit coupling has inverted the bands.", "r²SCAN+rVV10 puts Cu's and Ag's filled d levels too high, so such a compound's gap is typically 0.6 to 1.1 eV too narrow, and can close.", "With spin–orbit coupling a gap in r²SCAN+rVV10 is usually too narrow, unless the bands are inverted, so it needn't be nearer the real one than the gap without."], "caution": "Some of these results are doubtful; see the notes after them.", "structure": {"cell": {"a": 5.908, "c": 11.949}, "sites": [["Cu", "1a", 0, 0, 0], ["Ga", "4m", 0, 0.5, 0.2434], ["Al", "1b", 0.5, 0.5, 0.5], ["Te", "4n", 0.2321, 0.2321, 0.3837], ["Te", "4n", 0.261, 0.261, 0.887]], "relaxed_in": "r²SCAN+rVV10", "starting_structure": "a calculated one, made by putting other elements into a structure from the Materials Project or the Crystallography Open Database and relaxing it with the learned potential PET-OMat", "slab": {"atoms": 42, "thickness_A": 15.9, "surface_cell": {"a": 5.91, "b": 13.33, "gamma": 90.0}}}, "values": {"surface_energy_J_per_m2": 0.53, "ionisation_energy_eV": 5.15, "electron_affinity_eV": 4.64, "ionisation_energy_hse06_eV": 5.46, "electron_affinity_hse06_eV": 4.5, "gap_at_face_eV": 0.51, "tensile_surface_stress_averaged_over_directions_N_per_m": 0.1, "outer_atoms_move_out_from_slab_middle_A": {"Te": 0.11}}, "ground_state": {"method": "r²SCAN+rVV10", "program": "dft", "energy_above_hull_meV_per_atom": 8, "magnetic_order": "none"}, "notes_on_the_results": {"notes": ["The values leave out spin–orbit coupling, which takes the crystal's gap from 0.51 to 0.33 eV, and can move both band edges. If it inverts the bands, the real face may have states that cross the gap."]}, "run_times": {"this_property": ["The learned potential PET-OMat, first guess at the structure, which DFT may not use (14 atoms): 11 s on 4 vCPUs (Intel Xeon).", "The learned potential PET-OMat, screening and relaxations of candidate slabs, 3 runs (at most 128 atoms): from 79 s (1 face) to 8.8 min (12 faces) on 16 vCPUs (AMD EPYC), summing to 11 min.", "r²SCAN+rVV10 relaxation in a fixed cell, 7 runs (cell with vacuum): from 31 s (28 atoms, 8 k-points, 5 steps) to 3.2 min (70 atoms, 21 k-points, 4 steps) on 16 vCPUs, summing to 11 min.", "r²SCAN+rVV10 single point, 12 runs: from 10 s (28 atoms, 6 k-points, cell with vacuum) to 8.6 min (70 atoms, 40 k-points, cell with vacuum) on 16 vCPUs, summing to 27 min.", "r²SCAN+rVV10 single point, 3 runs: from 65 s (14 atoms, 80 k-points) to 82 s (14 atoms, 105 k-points) on 4 vCPUs (Intel Xeon), summing to 3.6 min.", "r²SCAN+rVV10 single point with band energies, 3 runs (cell with vacuum): from 2.4 min (42 atoms, 15 k-points, bands at 18 k-points) to 11 min (70 atoms, 40 k-points, bands at 22 k-points) on 16 vCPUs (Intel Xeon), summing to 17 min.", "r²SCAN+rVV10 single point with band energies (14 atoms, 75 k-points, bands at 1 k-point): 39 s on 4 vCPUs (Intel Xeon).", "HSE06 single point with band energies (14 atoms, 75 k-points, bands at 4 k-points): 89 s on 16 vCPUs (Intel Xeon).", "HSE06 single point, 4 runs: from 37 s (14 atoms, 75 k-points) to 23 min (42 atoms, 8 k-points, cell with vacuum) on 16 vCPUs, summing to 28 min.", "Together these used 26 vCPU-hours.", "These runs were for 3 cuts of its faces together."]}}